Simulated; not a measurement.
{"guest": "Ti", "face": "Mo(100)", "about": "Ti in place of Mo, from the face inwards. That bears on whether it gathers at the face of a growing film of Mo, or is buried in it.", "method": "Plane-wave PAW DFT in VASP 6.6.1, with its usual datasets at 450 eV. rev-vdW-DF2 made the structures, from the proposals of the learned potential PET-MAD. RPBE, BEEF-vdW and r²SCAN+rVV10 are single points on those, with all lengths scaled to each one's own lattice. The face is an ideal one, in a small cell with no other defect, and energies are electronic unless they say otherwise. The slab is Mo56, 9.3 Å thick with its lowest 16 atoms held, in a cell of 0.79 nm² by 22.9 Å. Its k-mesh is 3×3 for structures and 4×4 shifted for energies, which are extrapolated from a Gaussian smearing of 0.2 eV, and have a dipole correction. The slab's runs have no spin, and each state was tested for a magnet from one start in rev-vdW-DF2. Against rev-vdW-DF2's, lengths are +0.9% in RPBE, +0.6% in BEEF-vdW, +0.0% in r²SCAN+rVV10. The guest is counted from solid Ti, and the atom that it replaces from solid Mo.", "search": "One Mo atom was replaced in each of 4 of its planes. At each site, PET-MAD relaxed 32 starts up to 1.5 Å off the site, and DFT the lowest one or two that stayed within 2.4 Å of it and left the other atoms on theirs. Any structure in which whole planes of the film had slid was set aside, even if lower, since these values are for the unfaulted film. The guest may be lower between the atoms, on top of the face, or where a neighbour has filled the site, none of which is sought here, and nor is any barrier.", "known_errors": ["Our check against measurements, mostly quoted ones, had only lone atoms in pure metals, with no halogen and only two on a lattice site. It added the interstitials' zero-point energies. For the deepest H's energy against the enthalpy of solution in the bulk, in 14 cases (H), rev-vdW-DF2 was off by a mean 0.11 eV (24% of their mean size), and by 21% in the changes between them, which met our mark. The first figure is 42% in RPBE, 52% in BEEF-vdW and 23% in r²SCAN+rVV10. For the face's state against the deepest, beside the enthalpy of segregation, in 15 cases (C, S, Si and H), rev-vdW-DF2 was off by a mean 0.29 eV (23% of their mean size), and by 56% in the changes between them, which missed our mark. The first figure is 25% in RPBE, 25% in BEEF-vdW and 30% in r²SCAN+rVV10. Those on a lattice site were off by 0.70 eV (50%) and 0.75 eV (79%), against measurements that we had marked beforehand as weak.", "In random samples, the differences between a case's states and tops moved by a mean 0.01 eV (1% of their mean size) and at most 0.10 eV, in 174 cases, with two more k-points each way in rev-vdW-DF2. Lone atoms' formation energies then moved by a mean 0.01 eV (1% of their mean size) and at most 0.14 eV, in 171 cases. The Bader charges' grid wasn't tested.", "Our DFT code, a second code with its own datasets, differed on the energies between states and tops by a mean 0.02 eV (1% of their mean size) and at most 0.14 eV, in 122 cases, and in r²SCAN+rVV10 by a mean 0.02 eV (1% of their mean size) and at most 0.15 eV, in 122 cases. It didn't repeat the formation energies.", "On lattice sites, a larger slab moved those differences in rev-vdW-DF2 by a mean 0.11 eV (13% of their mean size) and at most 0.53 eV, in 18 cases, and the formation energies by a mean 0.09 eV (5% of their mean size) and at most 0.59 eV, in 20 cases.", "Between the atoms, a larger slab moved those differences in rev-vdW-DF2 by a mean 0.08 eV (4% of their mean size) and at most 0.37 eV, in 9 cases, and the formation energies by a mean 0.05 eV (4% of their mean size) and at most 0.20 eV, in 9 cases.", "With three times the starts, on the same potential, 1 of 119 states and 1 of 15 tops were new or over 0.05 eV lower."], "sites": [{"site_under_the_outermost_atoms_Å": 0.0, "the_guest_lies": "in the site", "formation_energy_eV": {"rev-vdW-DF2": -1.05, "RPBE": -0.95, "BEEF-vdW": -0.97, "r²SCAN+rVV10": -1.05, "range": "0.10 eV, 10% of their mean size", "signs": "agree"}, "energy_over_that_at_4.6_Å_eV": {"rev-vdW-DF2": -0.48, "RPBE": -0.44, "BEEF-vdW": -0.44, "r²SCAN+rVV10": -0.5, "range": "0.06 eV, 13% of their mean size", "signs": "agree"}, "in_rev-vdW-DF2": {"move_off_the_site_Å": 0.26, "height_over_the_clean_face's_outermost_atoms_Å": 0.1, "nearest_neighbours_Å": {"Mo": [2.64, 2.71, 2.71, 2.78, 2.96, 2.97, 3.11]}, "bader_charge_e": 0.87, "largest_move_of_a_film_atom_Å": 0.34, "it_and_its_neighbours_Å": "Ti 0.00 0.00 0.10; Mo 0.00 2.14 -1.44; Mo -2.23 -0.10 -1.44; Mo 2.23 -0.10 -1.44; Mo 0.00 -2.29 -1.47; Mo 2.21 1.97 -0.04; Mo -2.21 1.97 -0.04; Mo 0.00 -0.09 -3.01"}}, {"site_under_the_outermost_atoms_Å": 1.4, "the_guest_lies": "in the site", "formation_energy_eV": {"rev-vdW-DF2": -0.56, "RPBE": -0.49, "BEEF-vdW": -0.54, "r²SCAN+rVV10": -0.55, "range": "0.07 eV, 13% of their mean size", "signs": "agree"}, "energy_over_that_at_4.6_Å_eV": {"rev-vdW-DF2": 0.0, "RPBE": 0.01, "BEEF-vdW": -0.01, "r²SCAN+rVV10": 0.0, "range": "0.02 eV, of values near zero", "signs": "too near zero to tell"}, "in_rev-vdW-DF2": {"move_off_the_site_Å": 0.04, "height_over_the_clean_face's_outermost_atoms_Å": -1.48, "nearest_neighbours_Å": {"Mo": [2.49, 2.7, 2.7, 2.7, 2.73, 2.73, 2.74, 2.89, 3.1, 3.1, 3.12]}, "bader_charge_e": 0.98, "largest_move_of_a_film_atom_Å": 0.05, "it_and_its_neighbours_Å": "Ti 0.00 0.00 -1.48; Mo 2.01 0.00 -0.01; Mo 0.26 2.24 0.00; Mo -2.21 0.00 -3.03; Mo 0.26 -2.24 0.00; Mo 0.03 -2.24 -3.04; Mo 0.03 2.24 -3.04; Mo 2.25 0.00 -3.05; Mo -2.47 0.00 0.02; Mo -2.17 -2.22 -1.43; Mo -2.17 2.22 -1.43; Mo 0.02 0.00 -4.60"}}, {"site_under_the_outermost_atoms_Å": 3.0, "the_guest_lies": "in the site", "formation_energy_eV": {"rev-vdW-DF2": -0.9, "RPBE": -0.84, "BEEF-vdW": -0.86, "r²SCAN+rVV10": -0.9, "range": "0.06 eV, 7% of their mean size", "signs": "agree"}, "energy_over_that_at_4.6_Å_eV": {"rev-vdW-DF2": -0.33, "RPBE": -0.33, "BEEF-vdW": -0.33, "r²SCAN+rVV10": -0.35, "range": "0.02 eV, 6% of their mean size", "signs": "agree"}, "in_rev-vdW-DF2": {"move_off_the_site_Å": 0.01, "height_over_the_clean_face's_outermost_atoms_Å": -3.03, "nearest_neighbours_Å": {"Mo": [2.73, 2.73, 2.74, 2.74, 2.74, 2.74, 2.75, 2.75, 3.01, 3.13, 3.13, 3.13, 3.15, 3.15]}, "bader_charge_e": 1.07, "largest_move_of_a_film_atom_Å": 0.03, "it_and_its_neighbours_Å": "Ti 0.00 0.00 -3.03; Mo -2.22 0.00 -1.44; Mo 2.23 0.00 -4.61; Mo -0.01 2.24 -4.60; Mo -0.01 -2.24 -4.60; Mo -0.02 2.23 -1.43; Mo -0.02 -2.23 -1.43; Mo -2.25 0.00 -4.61; Mo 2.24 0.00 -1.43; Mo 0.18 0.00 -0.02; Mo 2.20 2.22 -3.04; Mo 2.20 -2.22 -3.04; Mo -0.01 0.00 -6.16; Mo -2.23 2.22 -3.03; Mo -2.23 -2.22 -3.03"}}, {"site_under_the_outermost_atoms_Å": 4.6, "the_guest_lies": "in the site", "formation_energy_eV": {"rev-vdW-DF2": -0.57, "RPBE": -0.51, "BEEF-vdW": -0.54, "r²SCAN+rVV10": -0.55, "range": "0.06 eV, 11% of their mean size", "signs": "agree"}, "in_rev-vdW-DF2": {"move_off_the_site_Å": 0.0, "height_over_the_clean_face's_outermost_atoms_Å": -4.6, "nearest_neighbours_Å": {"Mo": [2.72, 2.73, 2.73, 2.73, 2.74, 2.74, 2.74, 2.74, 3.14, 3.14, 3.14, 3.14, 3.14, 3.14]}, "bader_charge_e": 1.04, "largest_move_of_a_film_atom_Å": 0.02, "it_and_its_neighbours_Å": "Ti 0.00 0.00 -4.60; Mo -2.22 0.00 -3.03; Mo 0.00 -2.24 -3.03; Mo 0.00 2.24 -3.03; Mo 2.24 0.00 -3.04; Mo -2.23 0.00 -6.18; Mo 0.00 -2.23 -6.18; Mo 0.00 2.23 -6.18; Mo 2.23 0.00 -6.18; Mo 0.00 0.00 -7.73; Mo -2.22 -2.22 -4.60; Mo -2.22 2.22 -4.60; Mo 2.22 -2.22 -4.60; Mo 2.22 2.22 -4.60; Mo 0.03 0.00 -1.45"}}], "doubts": ["Some of these results are doubtful; see the notes after them."], "notes_on_the_results": {"doubts": ["The state at 0.0 Å has a whole plane of the film shifted sideways by 0.3 Å, so its energy may depend on the slab's size."]}, "run_times": ["rev-vdW-DF2 single points on a crystal at several volumes in VASP, 2 runs (1 to 2 atoms): 353 to 539 s each on 16 vCPUs (AMD EPYC).", "RPBE single points on a crystal at several volumes in VASP, 2 runs (1 to 2 atoms): 25 to 63 s each on 16 vCPUs (AMD EPYC).", "BEEF-vdW single points on a crystal at several volumes in VASP, 2 runs (1 to 2 atoms): 420 to 542 s each on 16 vCPUs (AMD EPYC).", "r²SCAN+rVV10 single points on a crystal at several volumes in VASP, 2 runs (1 to 2 atoms): 94 to 160 s each on 16 vCPUs (AMD EPYC).", "a search with the learned potential PET-MAD, 5 runs (56 atoms): 61 to 93 s each on 16 vCPUs (AMD EPYC).", "rev-vdW-DF2 relaxation of a slab in VASP, with the learned potential PET-MAD choosing the steps, 8 runs (56 atoms): 2,019 to 4,299 s each on 16 vCPUs (AMD EPYC, Intel Xeon).", "rev-vdW-DF2 single point on a slab in VASP, with Bader's charges by critic2, 5 runs (56 atoms): 675 to 1,481 s each on 16 vCPUs (AMD EPYC, Intel Xeon).", "RPBE, BEEF-vdW and r²SCAN+rVV10 single points on a slab in VASP, 5 runs (56 atoms): 3,835 to 5,797 s each on 16 vCPUs (AMD EPYC).", "rev-vdW-DF2 test for spin in VASP, 5 runs (56 atoms): 2,028 to 15,761 s each on 16 vCPUs (AMD EPYC, Intel Xeon)."]}